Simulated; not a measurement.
{"formula": "GdIrZn4", "space_group": "F-43m", "property": "magnetic ground state among collinear orders", "method": {"name": "r²SCAN", "program": "dft", "known_error": "On compounds whose moments are Gd's in our tests, it told rightly whether a magnet has a net moment or is an antiferromagnet in 74 of 88, and gave a net moment to 14 of the 68 antiferromagnets. Its competing phases and elements may have used any of our builds. Put on one zero, their energies agreed within 0.13 meV per atom in nine of ten, but about one magnetic run in fifty ended in another state."}, "notes": ["The moments are spins alone, and a site's is that within a sphere whose radius is about 0.4 of its atom's shortest bond.", "The values with spin–orbit coupling rest on a further run, with no atom moved and the spins started along c. All the others leave it out.", "In an intermetallic compound, boride, carbide or silicide of a transition metal, the gap in r²SCAN can be too wide as well as too narrow."], "caution": "Some of these results are doubtful; see the notes after them.", "structure": {"cell": {"a": 7.189}, "sites": [["Gd", "4a", 0, 0, 0], ["Ir", "4c", 0.25, 0.25, 0.25], ["Zn", "16e", 0.6237, 0.6237, 0.6237]], "relaxed_in": "r²SCAN", "starting_structure": "a calculated one from the Open Quantum Materials Database"}, "values": {"magnetic_order": "antiferromagnetic", "kind_of_order_is_decided_in_this_method": true, "net_moment_μB_per_formula_unit": 0.0, "site_moments_μB": {"Gd": [7.06, -7.06], "Ir": [0.05, -0.05]}, "with_spin_orbit": {"sizes_of_spin_moments_μB": {"Gd": 7.03}}, "without_it_on_the_same_k_points": {"sizes_of_spin_moments_μB": {"Gd": 7.06}}, "list_of_orders": [{"order": "the ground state's order (spins opposed in half of the Gd–Gd pairs at 5.08 Å and all at 7.19 Å)", "energy_meV_per_magnetic_atom": -3.9}, {"order": "spins opposed in 2/3 of the Gd–Gd pairs at 5.08 Å and 1/3 at 7.19 Å", "energy_meV_per_magnetic_atom": -3.4}, {"order": "spins opposed in 2/3 of the Gd–Gd pairs at 5.08 Å and none at 7.19 Å", "energy_meV_per_magnetic_atom": -3.1}, {"order": "parallel spins", "energy_meV_per_magnetic_atom": 0}]}, "ground_state": {"method": "r²SCAN", "program": "dft", "energy_above_hull_meV_per_atom": 2}, "notes_on_the_results": {"notes": ["By their coarse meshes of k-points, the list's energies can be several meV off.", "Spins are opposed in half of the Gd–Gd pairs at 5.08 Å and in all at 7.19 Å. The spins form alternating (111) layers, 4.2 Å apart.", "This is the lowest state found from four collinear starts. The list's distances and energies, per Gd, are from rougher runs with fewer k-points, on the structure relaxed from parallel spins. With the full k-points, and relaxed only where that promised a gain, this state lies 4.2 meV per Gd below parallel spins. Relaxing this order promised next to no gain, so its structure is the one to which the parallel start relaxed."]}}